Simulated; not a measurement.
{"formula": "HgN3", "space_group": "P2_1/c", "property": "orbital make-up of the electronic states", "method": {"name": "r²SCAN+rVV10, with Löwdin's projections of the states", "program": "our DFT code", "known_error": "In our tests on 61 crystals, our DFT code and VASP agreed within 0.05 eV on a centre and 1 point on a share nine times in ten, but another choice of orbitals often changes a share by 10 to 60% of itself, and typically moves a centre by 0.1 eV, or by 0.3 for an early metal's d and 0.7 for a metal's p."}, "notes": ["Our DFT code projects the states on free atoms' orbitals, made orthogonal by Löwdin's method, and our own script averages over energy, so counts and shares are approximate.", "A shell's centre is the mean energy of the middle 80% of its filled states, over all its element's atoms, and its marks are the means around their 10% and 90% points. Its count includes its share of the bonds, so a formally empty shell has one too.", "What a shell has below the lowest energy that is counted, as in the 2s bands of N, O and F, is left out, so its count can be short.", "Energies are from the valence-band top, and states are counted down to −12 eV, or −17 for Hg 5d. A shell may have gaps between its marks, so its centre is a mean and needn't be a level. Weight in a distant band can pull a mark far out, and the centre too.", "The shares of the highest filled and the lowest empty state are means over any states that are degenerate with them. Those within 0.3 eV can differ, since a flatter band nearby can outweigh that state.", "These states are calculated without spin–orbit coupling, which would split Hg 5d.", "The remaining notes are on the crystal's structure and ground state.", "r²SCAN makes azides too stable beside N₂. So an azide can seem stable though the real one would release energy by giving off N₂.", "In a crystal of molecules, the gap in r²SCAN+rVV10 was typically 35 to 45% narrower than by G₀W₀ in our tests."], "caution": "Some of these results are doubtful; see the notes after them.", "values": {"filled_shells": {"Hg 5d": {"electrons_per_atom": 9.9, "centre_eV": -5.67, "lower_mark_eV": -7.2, "upper_mark_eV": -4.6}, "N 2p": {"electrons_per_atom": 3.2, "centre_eV": -4.76, "lower_mark_eV": -8.0, "upper_mark_eV": -0.6}}, "shares_within_0.3_eV_of_the_valence_band_top_percent": {"N 2p": 67, "Hg 5d": 3, "the rest": 30}, "shares_within_0.3_eV_of_the_conduction_band_bottom_percent": {"N 2p": 41, "Hg 5d": 4, "the rest": 55}, "shares_of_the_highest_filled_state_percent": {"N 2p": 63, "Hg 5d": 4, "the rest": 33}, "shares_of_the_lowest_empty_state_percent": {"N 2p": 48, "Hg 5d": 4, "the rest": 47}}, "structure": {"cell": {"a": 3.476, "b": 12.488, "c": 6.207, "beta": 110.49}, "sites": [["Hg", "4e", 0.0927, 0.0383, 0.2027], ["N", "4e", 0.2385, 0.1008, 0.5498], ["N", "4e", 0.383, 0.189, 0.5931], ["N", "4e", 0.5267, 0.2278, 0.1451]], "relaxed_in": "r²SCAN+rVV10", "starting_structure": "a measured one from the Crystallography Open Database"}, "ground_state": {"method": "r²SCAN+rVV10", "program": "our DFT code", "energy_above_hull_meV_per_atom": 567, "magnetic_order": "none"}, "notes_on_the_results": {"notes": ["The rest of the states lies in shells that aren't named, such as most elements' outer s, or in no orbital, as between the atoms. At the conduction-band bottom it is so large that the named shells are a poor description. Most metals' empty p shells aren't projected on, so their neighbours' counts and shares take in part of that weight."]}, "run_times": {"this_property": ["Our DFT code, r²SCAN+rVV10 single point with density of states (16 atoms, 120 k-points, 800-point k-mesh for the density of states): 56 s on 16 vCPUs (Intel Xeon)."]}}